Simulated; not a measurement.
{"property": "adsorption energy", "adsorbate": "SiMe3(NHSiMe3)", "adsorbate_name": "hexamethyldisilazane", "adsorbate_formula": "C6H19NSi2", "surface": "a free monolayer of h-BN", "series": ["Adsorption of trimethylsilyl compounds, Me3SiX, on a free monolayer of h-BN, changing the group X", "Adsorption of SiMe3(NHSiMe3) on layered materials, changing the material"], "definition": "The energy of the slab with one adsorbate, less those of the relaxed clean slab and the free adsorbate, so that a negative one means binding. It has no zero-point, thermal or spin–orbit term.", "method": "Plane-wave PAW DFT, with a dipole correction and Gaussian smearing of 0.01 eV, extrapolated to none. r²SCAN+rVV10 relaxed the slabs at a cutoff of 570 eV with the Γ point. rev-vdW-DF2, RPBE-D3, HSE06-D3 and ωB97M-V are self-consistent single points on those structures, at 510 eV (570 for ωB97M-V). D3 is the dftd3 library's, with zero damping for RPBE and Becke–Johnson damping for HSE06. The free adsorbate is in a box, at Γ, relaxed from a conformer that the learned potential OrbMol chose. The DFT code's cutoffs are the middle of a smooth edge, and its single points have its search for lower electronic states. The slab's runs have no spin, and that with the adsorbate was tested for a magnetic state.", "slab": "The sheet has the bulk crystal's lattice, and one atom is held so that it can't drift. Its cell has 25 B and 25 N, and one adsorbate on one side, which is 0.74 per nm².", "search": "The learned potential PET-MAD with D3 and another learned potential proposed poses from 240 starts and 48 further moves. DFT took a few steps in 10 trials, and went on to relax 4. The search was for the whole molecule, and didn't look for its reactions, whose products may lie much lower. Starts were put in contact, so a barrier may lie between the gas and a structure here.", "known_errors": "Against 9 measured energies of hydrocarbons, N₂ and CO on graphite or graphene, r²SCAN+rVV10 passed our check. It missed them by 0.01 eV on average (3% of their mean), and changes between like cases by 0.02 eV (7%). The other methods' errors in the energies were 6% in rev-vdW-DF2 and 6% in RPBE-D3. None of those adsorbates had Si, so this case counts as unchecked. In 76 adsorptions of molecules on silicon and, less often, its oxide and nitride, mostly weak ones, the mean differences from our values corrected to CCSD(T) were 8% (0.05 eV) for r²SCAN+rVV10, 10% for rev-vdW-DF2, 12% for ωB97M-V, 15% for RPBE-D3 and 17% for HSE06-D3. In 70 random cases, two searches that were at least as thorough as this one differed by over 0.05 eV in five (by up to 1.2 eV, or about 50%), and in a sixth only one of them found a minimum with the molecule whole. So a lower structure is missed in a few per cent or more. In 25 cases, 1.3 to 2 times the area moved the energy by 0.02 eV on average (1%), and 0.19 at most. In 27 cases on nine crystalline faces, a slab half as thick again moved it by 0.01 eV on average (1%) and 0.08 at most, but on rutile TiO₂(110) the thickness moved it by up to 0.3 eV (12%).", "adsorption_energy_eV": {"r²SCAN+rVV10": -0.5, "rev-vdW-DF2": -0.49, "RPBE-D3": -0.51, "HSE06-D3": -0.58, "ωB97M-V": -0.6}, "agreement": "The 5 functionals agree on the sign. They span 0.11 eV, or 22% of r²SCAN+rVV10's value.", "log10_of_the_desorption_rate_per_s": {"about": "Only an estimate, which takes the binding energy for the barrier. Its prefactor of 1e16 per second is assumed, and could be off by two or three powers of ten. Each 0.1 eV of error in the energy is about another, and r²SCAN+rVV10 mostly binds too strongly, so the true rate is probably higher, and may lie outside the range. A reaction may come first.", "150 °C": {"r²SCAN+rVV10": 10, "range_over_the_functionals": [9, 10]}, "300 °C": {"r²SCAN+rVV10": 12, "range_over_the_functionals": [11, 12]}}, "in_r²SCAN+rVV10": {"geometry": {"about": "A bond here is a distance within 0.4 Å of the sum of two covalent radii, or 0.3 Å with H.", "binding": "No atom of it is within bonding distance of the surface, and it has no ordinary hydrogen bond.", "pair_that_comes_nearest_to_a_bond_ang": {"adsorbate H to surface B": 2.73}, "height_of_its_lowest_C_over_the_outermost_B_and_N_ang": 3.43, "largest_move_in_the_slab_but_for_H_ang": {"N": 0.08}, "shortest_distance_to_its_periodic_images_ang": 6.02}, "parts_of_the_energy_eV": {"straining_the_slab": 0.0, "straining_the_adsorbate": 0.04, "between_its_periodic_images_without_the_slab": -0.01, "joining_the_two_in_those_shapes": -0.53}, "rVV10's_term_within_the_whole_eV": -0.38, "bader_charges_e": {"net_on_the_adsorbate's_atoms": 0.0}, "dipole_of_the_free_adsorbate_debye": 0.47, "shift_of_the_vacuum_level_on_adsorption_eV": -0.14, "structure": {"about": "In Å, from the slab's nearest atom, with z along the outward normal.", "cell_ang": [[12.503, 0.0, 0.0], [-6.251, 10.828, 0.0], [0.0, 0.0, 24.0]], "adsorbate": ["Si -0.63 -1.21 4.53", "C -1.70 -0.64 5.96", "H -1.17 0.07 6.59", "H -2.60 -0.15 5.59", "H -2.01 -1.48 6.58", "C -0.15 0.26 3.48", "H 0.36 1.03 4.07", "H -1.03 0.72 3.02", "H 0.53 -0.03 2.67", "C -1.59 -2.40 3.46", "H -1.94 -3.26 4.04", "H -0.98 -2.79 2.65", "H -2.46 -1.92 3.02", "C 3.23 -3.31 5.96", "Si 2.16 -2.74 4.54", "C 1.68 -4.21 3.48", "C 3.13 -1.56 3.45", "N 0.77 -1.97 5.22", "H 3.55 -2.47 6.58", "H 4.14 -3.80 5.60", "H 2.70 -4.02 6.60", "H 1.12 -4.95 4.06", "H 1.05 -3.91 2.64", "H 2.56 -4.70 3.07", "H 4.02 -2.05 3.03", "H 3.45 -0.68 4.01", "H 2.52 -1.22 2.61", "H 0.78 -1.96 6.23"], "nearest_atoms_of_the_slab": ["B 0.00 0.00 0.00", "B -1.25 -2.17 -0.01", "N 0.00 -2.89 -0.01", "N 1.25 -0.72 -0.01", "B 2.50 0.00 0.00", "B 0.00 -4.33 -0.01", "N 1.25 -5.05 -0.01", "N 3.75 -0.72 0.00", "B 3.75 -2.17 0.01", "B 2.50 -4.33 0.01", "N -2.50 -2.89 -0.01", "B 1.25 -2.17 -0.01", "N 0.00 1.44 0.01", "N 2.50 -2.89 0.00", "B -3.75 -2.17 0.02", "N 5.00 -2.89 0.03", "N 3.75 -5.05 0.04", "N -1.25 -0.72 0.00", "B -1.25 2.17 0.04", "N -2.50 1.44 0.05", "B -2.50 0.00 0.03", "B -2.50 -4.33 0.01", "N -3.75 -0.72 0.04", "N -1.25 -5.05 0.01", "B 1.25 2.17 0.02", "N 2.50 1.44 0.02", "B 1.25 -6.50 0.03", "B 3.75 -6.50 0.05"]}}, "orbital_levels_from_the_vacuum_eV": {"about": "A thin slab's edges differ from a thick crystal's, and may be those of either face. An empty level within 1.2 eV of the vacuum is left out.", "r²SCAN+rVV10": {"clean_slab_over_the_whole_zone": {"highest_filled": -6.03}, "free_adsorbate": {"highest_filled": -5.75}, "clean_slab_on_the_mesh": {"highest_filled": -6.44}, "with_the_adsorbate_on_the_mesh": {"highest_filled": -5.71, "shares_of_those_on_the_adsorbate": [0.99]}}, "HSE06": {"clean_slab_over_the_whole_zone": {"highest_filled": -6.57}, "free_adsorbate": {"highest_filled": -6.41}, "clean_slab_on_the_mesh": {"highest_filled": -7.0}, "with_the_adsorbate_on_the_mesh": {"highest_filled": -6.35, "shares_of_those_on_the_adsorbate": [0.99]}}}, "runs_below": "They are those on the slab with its adsorbate, and any that ran out of memory. The references' had like inputs, and are left out with their warnings. The first steps were stopped after six on purpose, which the DFT code can call a failure.", "run_times": ["run in the DFT code that needed more memory: 43 s on 8 vCPUs (AMD EPYC).", "relaxations with a learned potential, and not DFT (78 atoms): 48 s on one shared H100.", "search for poses with the learned potential PET-MAD-S 1.6.0 and D3 (78 atoms): 1,080 s on 16 vCPUs (AMD EPYC).", "r²SCAN+rVV10 first steps from several poses in the DFT code, 3 runs (78 atoms): 82 to 405 s each on 8 vCPUs (AMD EPYC, Intel Xeon).", "r²SCAN+rVV10 relaxation (78 atoms): 27 s on 8 vCPUs (AMD EPYC).", "r²SCAN+rVV10 single point, 2 runs (78 atoms): 59 to 128 s each on 8 vCPUs (AMD EPYC).", "rev-vdW-DF2 and RPBE single points (78 atoms): 39 s on 8 vCPUs (AMD EPYC).", "HSE06 single point (78 atoms): 149 s on 8 vCPUs (AMD EPYC).", "ωB97M-V single point (78 atoms): 971 s on 8 vCPUs (Intel Xeon)."]}